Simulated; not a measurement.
{"material": "amorphous Zr₀.₆Mg₀.₄O₁.₆ on Si", "family": "amorphous insulators on silicon, germanium and other cubic channels", "design": {"channel": "Si", "host": "Zr", "guest": "Mg", "share": 0.4, "nitrogen": 0}, "what": "band alignment of amorphous Zr₀.₆Mg₀.₄O₁.₆ and Si(001), as the mean of 10 stacks", "method": "A stack is periodic, with two abrupt interfaces on Si(001), and has no native oxide, interlayer, hydrogen or fixed charge. The insulator has just enough extra anions to take the electrons of the faces' cut bonds. The insulator was melted and quenched between the faces by the learned potential PET-MAD, with every mass set to 25 u, under restraints that keep the channel whole, its back bonds free of anions, the anions apart and the film unpolarised. Then r²SCAN relaxed it for up to about eight steps at one k-point, with the channel's inner planes held, and lined up the two sides by the potentials at their atoms. The insulator's edges are medians over 6 cells of the glass alone, which PET-MAD quenched and r²SCAN relaxed. They are from PBE0 with 1/ε∞ of exact exchange, in one snapshot of PET-MAD's zero-point and 300 K vibrations. The channel's edges are HSE06's at r²SCAN's lattice, with the valence edge raised as spin–orbit coupling raises r²SCAN's. The code is our DFT code, but for the channel's lattice and spin–orbit shift and the glass's ε∞, which are VASP's. The optical permittivity is from r²SCAN in VASP.", "check_against_measurements": {"summary": "This method failed its check, against internal photoemission from one group on 12 channels and photoemission from seven groups on silicon. Between channels, a change in the insulator's conduction edge over the channel's valence edge was 0.68 eV off (root mean square), where 0.5 was allowed and predicting no change gives 0.70. A change of insulator was 0.69 eV off for electrons, against 0.64, and 0.87 for holes, against 0.92. Without silica, both were about twice as far off as predicting no change. Against internal photoemission, the conduction edges of insulators other than silica lay 0.5 eV too low on silicon, on average, and 0.5 eV too high on germanium. Barriers for holes were 0.7 eV too high on average, and Al₂O₃'s and HfO₂'s on silicon 0.9 to 2.3 eV too high. Nine of the alloy channels weren't compared, SiGe among them. The channel's gap, which the barrier for electrons subtracts, is unchecked, as are the density, the permittivity and the bonds.", "properties": {}}, "caveats": ["The potential feels no long-range field, and it sets where the ions near the interface end up, and so the interface's dipole. Melting eight pairs again in r²SCAN moved their mean barriers by up to 0.7 eV, and the standard errors leave that out.", "A stack has a gap if r²SCAN gives it over 0.3 eV at its one k-point. The others are averaged in, and the mean is unsound if they are the majority.", "By our own rule, a cell is partly crystallised if its cations' strongest Bragg peak is over half a perfect crystal's. Glassy ones have 0.15 to 0.4 of it, and some lie between.", "The hybrid's gaps of these glasses can miss those of real films by about 2 eV either way. Silica's is 9.9 eV against a measured 8.9 (Afanas'ev and Stesmans, 2000)."], "why_null": "On silicon, melts by this potential put the conduction edges of Al₂O₃, AlN and ZrO₂ 0.9 to 1.7 eV below those from internal photoemission, so such melts' barriers are left null where the cations are mostly Al or mostly Zr.", "against_photoemission": "This very pair wasn't compared. In the check's ZrO₂ on Si, the insulator's conduction edge over the channel's valence edge is 0.57 eV below the median of 3 series of measurements (whose values span 1.0 eV), and the barrier for holes is 0.30 eV above the median of 3 series of measurements (whose values span 0.6 eV). This design may miss by another amount.", "percent_of_stacks_with_a_gap": 100.0, "channel_gap_ev": 1.117, "values": {"electron_barrier_ev": null, "hole_barrier_ev": null, "insulator_gap_ev": 6.003, "density_g_cm3": 4.557, "optical_permittivity": 3.911}, "standard_errors_of_sampling": {"electron_barrier_ev": null, "hole_barrier_ev": null, "insulator_gap_ev": 0.079, "density_g_cm3": 0.031, "optical_permittivity": 0.044}, "standard_deviation_between_stacks_ev": 0.22, "with_the_glass_edges_from": {"r2scan": {"electron_barrier_ev": null, "hole_barrier_ev": null}, "hse06": {"electron_barrier_ev": null, "hole_barrier_ev": null}, "dielectric_dependent_pbe0_at_rest": {"electron_barrier_ev": null, "hole_barrier_ev": null}}, "partly_crystallised_but_counted_with_the_rest": {"stacks": "1 of 10", "cells_of_the_glass": "0 of 6"}, "definitions": "The barrier for holes is the channel's valence edge less the insulator's, and that for electrons is the insulator's conduction edge less the channel's. By our own rule, the glass's valence edge passes over one filled level for every 20 anions, which in oxides usually puts it 0.2 to 0.7 eV under the highest, and with nitrogen can put it further. Its conduction edge passes over up to as many empty levels that are spread over fewer than ten atoms.", "run_times": ["r²SCAN and HSE06 on the channel's crystal in our DFT code (8 atoms): 26 s on 16 vCPUs (Intel Xeon).", "melt, quench and vibrations of the glass with PET-MAD, 6 runs (104 atoms): 2,075 to 2,590 s each on 4 vCPUs (AMD EPYC).", "r²SCAN relaxation of the glass in our DFT code, 6 runs (104 atoms): 105 to 315 s each on 16 vCPUs (AMD EPYC, Intel Xeon).", "levels of the glass in our DFT code, once with HSE06 and twice with dielectric-dependent PBE0, 6 runs (104 atoms): 206 to 474 s each on 16 vCPUs (AMD EPYC, Intel Xeon).", "melt and quench of the insulator on the channel with PET-MAD, 10 runs (221 atoms): 810 to 1,587 s each on 16 vCPUs (AMD EPYC, Intel Xeon).", "r²SCAN relaxation of the stack in our DFT code, 10 runs (221 atoms): 81 to 308 s each on 16 vCPUs (AMD EPYC, Intel Xeon)."]}